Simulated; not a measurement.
{"formula": "C5H10ErNO8", "space_group": "P2_1", "property": "electronic permittivity and Born charges", "method": {"name": "HSE06 perturbation theory, with the ions held, on the structure from r²SCAN+rVV10", "program": "our DFT code", "known_error": "In our tests of HSE06 on 19 crystals without moments, the electronic permittivity was typically 2% from the measured one, and at worst 35% too low, but no tested crystal was molecular or hydrogen-bonded or had 4f in the core."}, "notes": ["The indices and the reflectance, at normal incidence, hold well below the gap and above the vibrations, and the polarisability is by Clausius and Mossotti's relation. A single permittivity is a mean over directions, and the single index and the reflectance follow from the mean electronic permittivity. The principal indices are listed lowest first, and the birefringence is their spread.", "Tensors have x along a and y in the plane of a and b, and a Born tensor is that of the atom at its site's listed position, with a row for each direction of the field. An element's sites are numbered in the structure's order.", "The structure's stability wasn't tested in HSE06.", "The remaining notes are on the crystal's structure and ground state.", "Er is calculated as trivalent, with its 4f electrons held in the core, so their moment and levels are left out. Its PAW file is pslibrary's, regenerated with an added f projector that was set by agreement with VASP.", "The gap in r²SCAN+rVV10 is usually too narrow, but the 4f levels that are left out, above all Pr's and Tb's, can really lie inside a wide gap, and make the real one narrower still."], "values": {"electronic_permittivity": 2.55, "refractive_index": 1.6, "principal_refractive_indices": [1.584, 1.585, 1.619], "birefringence": 0.035, "reflectance_below_the_gap": 0.053, "electronic_polarisability_Å3_per_formula_unit": 17.8, "electronic_permittivity_tensor": [[2.59, 0, -0.05], [0, 2.51, 0], [-0.05, 0, 2.55]], "born_charges_e": [{"site": "N", "mean": -0.72, "tensor": [[-0.64, 0.03, 0.16], [0.07, -0.76, -0.05], [0.06, -0.01, -0.78]]}, {"site": "H1", "mean": 0.03, "tensor": [[0.06, -0.03, -0.02], [-0.05, 0.05, 0.1], [0.01, 0.15, -0.02]]}, {"site": "H2", "mean": 0.03, "tensor": [[0.07, -0.02, -0.06], [0, -0.08, -0.05], [-0.05, -0.09, 0.11]]}, {"site": "H3", "mean": 0.04, "tensor": [[0.06, -0.09, 0.04], [-0.07, 0.11, 0.1], [0.06, 0.1, -0.05]]}, {"site": "H4", "mean": 0.15, "tensor": [[0.16, -0.04, -0.09], [-0.04, 0.15, 0.01], [-0.13, 0.02, 0.12]]}, {"site": "H5", "mean": 0.56, "tensor": [[0.32, -0.13, -0.3], [-0.16, 0.43, 0.4], [-0.27, 0.27, 0.94]]}, {"site": "H6", "mean": 0.04, "tensor": [[0.1, 0.04, -0.04], [0.04, -0.12, 0.04], [-0.06, 0.02, 0.14]]}, {"site": "H7", "mean": 0.53, "tensor": [[0.29, -0.13, -0.01], [-0.22, 1.01, -0.11], [0.01, -0.15, 0.28]]}, {"site": "H8", "mean": 0.48, "tensor": [[0.55, 0.21, -0.32], [0.22, 0.42, -0.2], [-0.24, -0.15, 0.46]]}, {"site": "H9", "mean": 0.08, "tensor": [[0.14, 0.01, 0.04], [0, 0, -0.01], [0.05, -0.03, 0.1]]}, {"site": "H10", "mean": 0.01, "tensor": [[-0.08, 0.16, 0.07], [0.13, 0.1, -0.05], [0.11, -0.04, 0.02]]}, {"site": "Er", "mean": 4.13, "tensor": [[4.44, 0.18, 0.17], [-0.1, 3.93, 0.01], [0.28, -0.12, 4.03]]}, {"site": "C1", "mean": 1.55, "tensor": [[1.5, 1.13, 0.69], [1.21, 1.52, 0.7], [0.56, 0.51, 1.64]]}, {"site": "C2", "mean": 0.25, "tensor": [[0.35, 0.04, 0.26], [0.05, 0.17, -0.03], [0.3, -0.04, 0.24]]}, {"site": "C3", "mean": 1.58, "tensor": [[3.16, 0.16, 0.25], [0.18, 1.2, -0.13], [-0.02, -0.07, 0.39]]}, {"site": "C4", "mean": 1.56, "tensor": [[1.47, 0.19, -1.4], [0.47, 1.25, -0.59], [-1.36, -0.22, 1.98]]}, {"site": "C5", "mean": 1.69, "tensor": [[0.95, 0.59, -0.06], [0.57, 1.64, 1.3], [0, 1.22, 2.48]]}, {"site": "O1", "mean": -1.5, "tensor": [[-2.78, -0.49, -0.12], [0.02, -0.93, -0.08], [0.12, -0.03, -0.77]]}, {"site": "O2", "mean": -1.52, "tensor": [[-1.58, 0.84, -0.17], [0.96, -1.57, 0.05], [-0.39, 0.41, -1.4]]}, {"site": "O3", "mean": -1.42, "tensor": [[-1.25, -0.6, -0.73], [-0.56, -1.41, -0.82], [-0.39, -0.38, -1.6]]}, {"site": "O4", "mean": -1.52, "tensor": [[-2.51, -0.6, -0.05], [-0.09, -1.34, 0.09], [-0.08, 0.11, -0.72]]}, {"site": "O5", "mean": -1.5, "tensor": [[-1.28, -0.68, 0.67], [-0.36, -1.78, 0.5], [0.62, 0.82, -1.44]]}, {"site": "O6", "mean": -1.56, "tensor": [[-1.06, -0.4, 0.03], [-0.63, -1.66, -0.65], [-0.39, -0.97, -1.94]]}, {"site": "O7", "mean": -1.46, "tensor": [[-1.56, -0.15, 1.03], [0.26, -0.91, -0.37], [1.0, 0.14, -1.92]]}, {"site": "O8", "mean": -1.53, "tensor": [[-0.87, -0.25, -0.05], [-0.04, -1.41, -1.06], [0.2, -0.74, -2.31]]}]}, "structure": {"cell": {"a": 6.555, "b": 7.526, "c": 9.041, "beta": 100.54}, "sites": [["N", "2a", 0.158, -0.0062, 0.1934], ["H", "2a", 0.0654, 0.3958, 0.9852], ["H", "2a", 0.0907, 0.625, 0.9425], ["H", "2a", 0.0625, 0.7916, 0.433], ["H", "2a", 0.1638, 0.4581, 0.8221], ["H", "2a", 0.1582, 0.0558, 0.2967], ["H", "2a", 0.1718, 0.4011, 0.2697], ["H", "2a", 0.2112, 0.8646, 0.2153], ["H", "2a", 0.2574, 0.0578, 0.1348], ["H", "2a", 0.4186, 0.5914, 0.6051], ["H", "2a", 0.3963, 0.8201, 0.0324], ["Er", "2a", 0.3392, 0.0402, 0.7062], ["C", "2a", 0.0279, 0.7343, 0.5371], ["C", "2a", 0.056, 0.4932, 0.8955], ["C", "2a", 0.1511, 0.5437, 0.2457], ["C", "2a", 0.433, 0.4478, 0.5848], ["C", "2a", 0.4957, 0.2526, 0.0285], ["O", "2a", 0.0282, 0.1079, 0.7759], ["O", "2a", 0.112, 0.1164, 0.4756], ["O", "2a", 0.1279, 0.7892, 0.6597], ["O", "2a", 0.311, 0.6347, 0.2407], ["O", "2a", 0.3609, 0.3438, 0.6711], ["O", "2a", 0.3887, 0.1279, 0.9618], ["O", "2a", 0.4777, 0.9006, 0.5209], ["O", "2a", 0.4854, 0.3047, 0.1587]], "relaxed_in": "r²SCAN+rVV10", "starting_structure": "a measured one from the Crystallography Open Database"}, "ground_state": {"method": "r²SCAN+rVV10", "program": "our DFT code", "energy_above_hull_meV_per_atom": 120, "magnetic_order_without_4f_moments": "none"}, "run_times": {"this_property": ["Our DFT code, HSE06 single point (50 atoms, 6 k-points): 73 s on 16 vCPUs (Intel Xeon).", "Our DFT code, HSE06 DFPT permittivity and Born charges with their ground state (50 atoms, 6 k-points): 5.9 min on 16 vCPUs (Intel Xeon).", "Together these used 1.9 vCPU-hours."]}}